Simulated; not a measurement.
{"formula": "MgTiN2", "space_group": "R-3m", "property": "a calculation that gave no result", "of": {"calculation": "band gap's change with temperature"}, "method": {"name": "the non-adiabatic theory of Allen, Heine and Cardona, with r²SCAN's electrons and harmonic phonons from displaced atoms in a supercell", "program": "VASP 6.6.1, and our DFT code for the ground state and the response to a field"}, "caution": "The crystal's structure or ground state is in some doubt; see the notes after the results.", "structure": {"cell": {"a": 3.01, "c": 14.938}, "sites": [["Mg", "3a", 0, 0, 0], ["Ti", "3b", 0, 0, 0.5], ["N", "6c", 0, 0, 0.2431]], "relaxed_in": "r²SCAN", "starting_structure": "a calculated one from the Materials Project"}, "ground_state": {"method": "r²SCAN", "program": "our DFT code", "energy_above_hull_meV_per_atom": 0, "magnetic_order": "none"}, "notes_on_the_results": {"notes": ["In r²SCAN it has an imaginary phonon, of 8i meV, away from Γ, so there are no harmonic vibrations to average over. So soft a mode depends on the functional and the meshes, and needn't mean that the crystal distorts. That phonon's wave vector is (0, 0.5, 1), in the reciprocal axes of the cell that is given.", "The remaining notes are on the crystal's structure and ground state.", "Learned potentials relaxed some other structures of this formula and put them higher, and DFT didn't calculate them, so one may still be lower.", "At its size, the gap in r²SCAN is typically 20 to 40% too narrow, by our tests, and can be under half the real one."]}, "run_times": {"this_calculation": ["Our DFT code, r²SCAN single point (4 atoms, 392 k-points): 5 s on 4 vCPUs (AMD EPYC).", "Our DFT code, r²SCAN DFPT permittivity and Born charges with their ground state (4 atoms, 392 k-points, further k-points of its own for the field's response): 11 s on 4 vCPUs (AMD EPYC).", "The learned potential PET-OMAD, relaxation, and quasi-harmonic phonons in supercells (4-atom unit cell): 27 s on 4 vCPUs (Intel Xeon)."]}}